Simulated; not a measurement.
{"formula": "ScHfB4", "space_group": "P6/mmm", "property": "orbital make-up of the electronic states", "method": {"name": "r²SCAN, with Löwdin's projections of the states", "program": "our DFT code", "known_error": "In our tests on 61 crystals, our DFT code and VASP agreed within 0.05 eV on a centre and 1 point on a share nine times in ten, but another choice of orbitals often changes a share by 10 to 60% of itself, and typically moves a centre by 0.1 eV, or by 0.3 for an early metal's d and 0.7 for a metal's p."}, "notes": ["Our DFT code projects the states on free atoms' orbitals, made orthogonal by Löwdin's method, and our own script averages over energy, so counts and shares are approximate.", "A shell's centre is the mean energy of the middle 80% of its filled states, over all its element's atoms, and its marks are the means around their 10% and 90% points. Its count includes its share of the bonds, so a formally empty shell has one too.", "Energies are from the Fermi level, and states are counted down to −17 eV. A shell may have gaps between its marks, so its centre is a mean and needn't be a level. Weight in a distant band can pull a mark far out, and the centre too.", "Densities of states are of both spins, and are converged to about 5%, except beside narrow peaks and in dips. Those at the Fermi level are averaged over about 0.1 eV, so beside a steep edge they take in its tail.", "The rest of the states lies in shells that aren't named, such as most elements' outer s, or in no orbital, as between the atoms. Most metals' empty p shells aren't projected on, so their neighbours' counts and shares take in part of that weight.", "The d shell of Sc is wide enough to take in part of the neighbours' states, so its weight in the filled states and at the Fermi level can be too high.", "These states are calculated without spin–orbit coupling, which would split Hf 5d."], "caution": "The crystal's structure or ground state is in some doubt; see the notes after the results.", "structure": {"cell": {"a": 3.137, "c": 7.014}, "sites": [["Sc", "1a", 0, 0, 0], ["Hf", "1b", 0, 0, 0.5], ["B", "4h", "1/3", "2/3", 0.2519]], "relaxed_in": "r²SCAN", "starting_structure": "a calculated one, made by putting other elements into a structure from the Materials Project or the Crystallography Open Database and relaxing it with the learned potential PET-OMat"}, "values": {"filled_shells": {"Sc 3d": {"electrons_per_atom": 1.9, "centre_eV": -2.49, "lower_mark_eV": -8.0, "upper_mark_eV": -0.3}, "Hf 5d": {"electrons_per_atom": 2.9, "centre_eV": -3.63, "lower_mark_eV": -9.3, "upper_mark_eV": -0.7}, "B 2p": {"electrons_per_atom": 2.5, "centre_eV": -4.1, "lower_mark_eV": -8.8, "upper_mark_eV": -1.6}}, "states_at_the_fermi_level_per_eV_per_atom": 0.21, "mean_states_per_eV_per_atom_in_ranges_from_the_fermi_level": {"−1.5 to 0 eV": 0.24, "−0.3 to 0 eV": 0.23, "0 to 0.3 eV": 0.2, "0 to 1.5 eV": 0.12}, "shares_at_the_fermi_level_percent": {"Sc 3d": 40, "Hf 5d": 31, "B 2p": 25, "the rest": 4}, "states_at_the_fermi_level_per_eV_per_atom_of_its_element": {"Sc 3d": 0.51, "Hf 5d": 0.39, "B 2p": 0.08}}, "ground_state": {"method": "r²SCAN", "program": "our DFT code", "energy_above_hull_meV_per_atom": 5, "magnetic_order": "none"}, "notes_on_the_results": {"notes": ["Within 1.5 eV of the Fermi level the density of states, per eV and atom and averaged over about 0.1 eV, is highest (0.29) at −0.85 eV. Within 1.5 eV of the Fermi level it is lowest (0.046) at +1.05 eV.", "The remaining notes are on the crystal's structure and ground state.", "Another structure of this formula, one from OQMD in space group Immm, lies 5 meV per atom below the crystal."]}, "run_times": {"this_property": ["Our DFT code, r²SCAN single point with density of states (6 atoms, 845 k-points, 5,760-point k-mesh for the density of states): 18 s on 4 vCPUs (AMD EPYC)."]}}